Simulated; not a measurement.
{"material": "amorphous As₃₇Se₆₃", "family": "infrared chalcogenide glasses", "design": {"base": "Se", "second": "As", "second_percent": 37, "third": null, "third_percent": 0, "fourth": null, "fourth_percent": 0}, "nominal_atomic_percent": {"As": 37.0, "Se": 63.0}, "method": "One cell of this glass, which learned potentials quenched from the melt and DFT then relaxed. One cell's values scatter about the glass's. The melts were cooled under a load, which was chosen to bring six trial glasses near their measured densities. So fast a quench leaves more disorder than a real glass has, and the composition may really crystallise or unmix. VASP then calculated the cells in r²SCAN+rVV10 at one k-point, without spin. A cell counts as relaxed if no force is over 0.15 eV/Å. A learned potential proposes how the ions follow a strain or a field, and directions in which it slides are pinned. That can leave one cell's modulus a fifth too high. The moduli are Voigt's averages, an upper bound. Neighbours are counted within 0.4 Å of the sum of their covalent radii but not across four-membered rings, and their means are over the atoms. The mean bond length averages each kind of bond's median. The formation energy is from the elements' crystals and molecules, whose runs had their own cutoff and k-meshes, with no correction. The electrons' responses are plain r²SCAN's. The spectrum is of independent electrons on a finer mesh, with the empty bands raised by HSE06's shift. Tauc's line is fitted where α is 100,000 to 400,000 per cm. The index is at 1550 nm, from that spectrum alone. The index leaves out the defects' absorption, below the Tauc gap or under 0.25 eV in r²SCAN. A nearly gapless cell's index can be a fifth from the others'.", "check_against_measurements": {"summary": "Against measurements on chalcogenide films and glasses, this method's mean error, and its root-mean-square error in a change, were: density 3% low and 4% (32 cases, and 1 with no value); Young's modulus 14% low and 20% (32 cases); index 7% high and 11% (18 cases); dielectric constant κ 4% high and 24% (8 cases, and 2 with no value); Tauc gap 22% low and 29% (27 cases). Over amorphous materials of all sorts, they were 1% high and 2% for 50 bond lengths, and 1% high and 13% for 53 coordination numbers. Between like materials the Tauc gap did no better than predicting no change. There were too few cases to judge dielectric constant κ. No formation energy or thermal conductivity was compared.", "properties": {"density": {"bar": "met", "least_change_taken_as_resolved": "10%"}, "Young's modulus": {"bar": "missed, with an error in a change of 20%, against a bar of 13% and 44% for predicting no change", "least_change_taken_as_resolved": "22%"}, "refractive index": {"bar": "missed, with an error in a change of 11%, against a bar of 3.5% and 22% for predicting no change", "least_change_taken_as_resolved": "13%"}, "mean bond length": {"bar": "missed, with an error in a change of 2.7% among films, against a bar of 2% and 22% for predicting no change", "least_change_taken_as_resolved": "4%"}, "mean coordination number": {"bar": "missed, with an error in a change of 13% (15% among films), against a bar of 10% and 69% for predicting no change", "least_change_taken_as_resolved": "17%"}}, "failed": {"Tauc gap, between like materials": "an error in a change of 29%, against a bar of 9% and 24% for predicting no change"}}, "atoms_in_the_cell": {"As": 38, "Se": 64}, "density_g_per_cm3": 4.301, "youngs_modulus_gpa": 14.371, "mean_coordination": 2.373, "mean_bond_length_angstrom": 2.417, "formation_energy_ev_per_atom": -0.039, "static_dielectric_constant": 9.928, "refractive_index": 2.742, "tauc_gap_ev": 1.71, "bulk_modulus_gpa": 12.446, "shear_modulus_gpa": 5.495, "electronic_dielectric_constant": 7.35, "hse06_gap_between_levels_at_gamma_ev": 1.866, "failures": [], "structure_from_the_learned_potential": {"cubic_cell_side_angstrom": 14.498, "positions_angstrom": {"As": [[3.467, 1.372, 4.798], [6.531, 5.943, 7.882], [12.747, 1.852, 10.345], [11.613, 6.117, 2.885], [9.897, 8.797, 3.648], [13.253, 11.095, 1.052], [6.21, 2.384, 2.678], [6.22, 13.347, 0.195], [11.21, 1.313, 2.702], [13.646, 7.433, 0.399], [9.859, 6.571, 8.259], [6.184, 7.095, 12.611], [10.867, 0.904, 12.985], [6.425, 12.601, 11.049], [7.598, 10.411, 1.37], [9.641, 12.417, 3.581], [1.928, 5.957, 13.139], [4.734, 10.175, 13.006], [6.058, 6.946, 2.114], [0.591, 13.745, 0.467], [12.426, 12.408, 6.305], [8.818, 9.259, 12.022], [10.966, 3.076, 4.501], [12.606, 3.977, 7.528], [3.077, 1.476, 8.536], [14.359, 0.616, 4.509], [8.708, 3.172, 0.281], [6.674, 13.035, 7.211], [4.473, 4.725, 10.759], [3.918, 8.788, 4.436], [0.888, 0.29, 11.529], [4.216, 4.497, 0.618], [0.936, 11.864, 7.638], [2.394, 4.801, 7.147], [0.692, 8.699, 8.557], [12.201, 9.328, 10.552], [4.109, 10.593, 7.321], [8.252, 5.258, 4.98]], "Se": [[5.979, 4.993, 5.685], [8.063, 7.299, 13.963], [3.947, 8.23, 6.804], [10.062, 10.661, 5.171], [11.279, 5.647, 6.443], [13.583, 1.658, 2.456], [0.776, 6.583, 4.03], [8.404, 4.66, 8.591], [12.763, 2.39, 12.698], [13.035, 13.163, 4.07], [4.27, 11.479, 11.055], [2.009, 14.424, 3.516], [2.359, 7.471, 9.903], [9.43, 11.169, 10.358], [2.506, 7.823, 0.086], [11.393, 6.614, 0.534], [13.044, 12.893, 13.947], [9.957, 9.943, 1.525], [13.208, 7.555, 9.311], [4.342, 5.403, 2.889], [2.244, 13.698, 13.156], [12.248, 8.29, 3.719], [11.519, 3.833, 9.687], [11.08, 0.143, 10.694], [2.419, 9.546, 12.992], [3.607, 14.444, 6.74], [1.524, 2.628, 11.51], [1.096, 11.623, 1.486], [13.92, 13.716, 7.732], [4.452, 11.687, 0.398], [14.071, 6.229, 12.855], [6.49, 10.685, 7.653], [8.392, 7.807, 6.927], [5.162, 3.846, 8.651], [0.506, 6.169, 6.319], [7.026, 8.37, 10.693], [1.825, 4.452, 0.492], [4.339, 2.165, 1.146], [2.172, 13.998, 9.644], [11.025, 3.122, 1.091], [1.503, 5.366, 9.316], [7.966, 1.189, 1.465], [13.364, 9.521, 13.729], [8.078, 5.719, 2.561], [10.636, 7.753, 11.526], [3.778, 11.144, 4.976], [13.889, 10.481, 6.348], [6.555, 4.769, 11.952], [13.823, 5.062, 3.01], [0.697, 10.749, 9.81], [9.022, 2.368, 12.544], [9.07, 13.163, 7.417], [7.307, 12.019, 3.184], [6.266, 8.466, 3.983], [11.78, 1.911, 6.432], [3.841, 2.731, 12.003], [5.991, 14.416, 12.558], [8.083, 11.96, 14.054], [9.316, 14.127, 5.295], [8.614, 2.862, 4.878], [6.037, 14.149, 9.273], [10.827, 10.159, 8.776], [5.54, 0.442, 3.939], [1.265, 2.656, 7.323]]}}, "structure_relaxed_by_dft": {"cubic_cell_side_angstrom": 14.503, "positions_angstrom": {"As": [[3.546, 1.255, 4.267], [6.635, 5.611, 8.301], [11.816, 1.111, 9.825], [11.567, 6.002, 2.911], [9.818, 8.811, 3.872], [12.915, 11.145, 0.769], [6.526, 2.41, 2.659], [6.192, 13.429, 0.152], [11.493, 1.233, 2.701], [13.555, 7.472, 0.447], [10.446, 6.048, 8.603], [5.893, 7.412, 12.791], [9.873, 0.852, 12.645], [6.477, 12.634, 10.903], [7.393, 10.343, 1.552], [9.734, 12.401, 3.472], [2.055, 6.079, 13.447], [4.597, 10.472, 13.02], [6.043, 6.959, 2.675], [14.061, 14.072, 13.897], [12.645, 12.455, 6.206], [8.827, 9.196, 12.289], [11.281, 3.02, 4.47], [13.026, 3.811, 7.415], [3.521, 1.458, 7.748], [0.307, 0.209, 4.203], [9.05, 3.316, 0.644], [6.911, 13.303, 7.094], [4.388, 4.78, 11.098], [3.814, 8.781, 4.909], [0.749, 0.993, 10.579], [4.356, 4.631, 0.967], [0.928, 11.509, 7.787], [2.589, 4.913, 7.076], [0.7, 8.518, 8.87], [11.941, 8.999, 10.55], [4.2, 11.18, 7.258], [8.433, 5.241, 5.333]], "Se": [[6.182, 4.758, 6.047], [7.827, 7.666, 14.139], [3.85, 8.766, 7.316], [10.371, 10.818, 5.161], [11.54, 5.489, 6.505], [13.875, 1.473, 2.373], [0.799, 6.642, 3.899], [8.659, 4.435, 8.808], [12.251, 1.393, 12.173], [13.554, 12.682, 3.944], [4.241, 11.68, 10.951], [2.282, 14.272, 2.821], [2.328, 7.292, 10.189], [9.229, 10.952, 10.038], [2.387, 8.124, 0.23], [11.336, 6.542, 0.566], [12.012, 12.763, 13.729], [9.731, 9.738, 1.631], [13.243, 7.266, 9.614], [4.567, 5.142, 3.323], [0.904, 13.509, 11.956], [12.131, 8.18, 3.789], [12.108, 3.528, 9.653], [9.466, 0.659, 10.288], [2.325, 9.649, 12.932], [3.183, 14.216, 6.12], [1.456, 2.77, 12.153], [0.539, 12.275, 0.731], [14.252, 13.582, 7.719], [4.133, 12.184, 0.17], [14.173, 6.055, 13.117], [6.601, 10.956, 7.468], [9.284, 7.917, 7.539], [5.317, 3.759, 9.108], [0.774, 6.332, 6.228], [6.906, 8.692, 10.963], [1.972, 4.644, 0.859], [4.617, 2.236, 1.174], [2.824, 0.177, 9.697], [11.433, 2.933, 0.987], [1.613, 5.239, 9.262], [8.248, 1.177, 1.418], [13.214, 9.427, 13.566], [8.211, 5.962, 2.988], [10.384, 7.478, 11.491], [3.744, 11.196, 4.865], [13.663, 10.289, 6.633], [6.452, 5.128, 12.249], [13.8, 5.021, 3.112], [0.571, 10.605, 10.058], [9.034, 3.077, 12.759], [9.318, 13.4, 7.292], [7.378, 11.972, 3.359], [6.187, 8.333, 4.629], [12.192, 1.777, 6.315], [3.782, 2.729, 12.235], [6.341, 14.489, 12.473], [7.852, 11.76, 14.107], [9.592, 14.233, 5.114], [8.9, 2.896, 4.943], [6.085, 14.263, 9.163], [10.52, 9.788, 8.532], [5.824, 0.556, 4.033], [1.52, 2.723, 7.162]]}}, "run_times": ["melt and quench on a learned NEP in LAMMPS, and an anneal on PET-MAD-S 1.6, 6 runs (98 to 102 atoms): 1,052 to 1,297 s each on 4 vCPUs (AMD EPYC).", "r²SCAN+rVV10 relaxation in VASP, 6 runs (98 to 102 atoms): 506 to 2,327 s each on 16 vCPUs (AMD EPYC, Intel Xeon).", "r²SCAN response to a field in VASP, 4 runs (98 to 102 atoms): 880 to 3,497 s each on 16 vCPUs (AMD EPYC, Intel Xeon).", "r²SCAN+rVV10 force constants in VASP, 4 runs (98 to 102 atoms): 329 to 650 s each on 16 vCPUs (AMD EPYC, Intel Xeon).", "r²SCAN+rVV10 elastic constants in VASP, 6 runs (98 to 102 atoms): 625 to 1,636 s each on 16 vCPUs (AMD EPYC, Intel Xeon).", "HSE06 levels in VASP, 4 runs (98 to 102 atoms): 134 to 253 s each on 16 vCPUs (AMD EPYC, Intel Xeon).", "r²SCAN optical spectrum in VASP, 4 runs (98 to 102 atoms): 383 to 492 s each on 16 vCPUs (AMD EPYC, Intel Xeon)."]}